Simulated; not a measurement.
{"property": "migration barrier of a dopant or an impurity", "host": "C", "host_structure": "diamond-cubic", "guest": "Ru", "defect": "interstitial Ru", "charge": 0, "unpaired_electrons": 2, "choice_of_charge": "A rough first look in r²SCAN tried the charges +4, +3, +2, +1 and 0, and set aside +4 and +3, for which it had no lowest form that held its carriers. This one was taken as the lowest of the rest over part of the gap. It needn't be the stable one at a given Fermi level.", "definition": "The highest point of the lowest path that was found on which the guest can travel without end in at least one direction, counted from the defect's lowest form (a form is a relaxed local minimum), at a fixed charge and spin. As for diffusion in equilibrium, the path needn't pass through that form, though a guest that starts there has to get out of it first. The guest may take a host atom's site while that atom stays beside it (within 3.3 Å for the lowest form, unless the path has a lower one, and about 4.7 Å on the way, or 0.3 Å more in the larger cell). It leaves out the energy to form the defect, and any trapping at others.", "method": "Plane-wave PAW DFT in our DFT code, on the host's r²SCAN lattice, with the supercell fixed and all atoms free. Forms were relaxed from many starts and joined by climbing-image elastic bands, in r²SCAN at 420 eV, in 128 sites with one mean-value k-point. The search then went on from its low forms and hops in 432 sites with the Γ point. In all it took 414 relaxations and 403 bands in r²SCAN. r²SCAN's barrier is from single points on the deciding structures, at 520 eV with one mean-value k-point. HSE06's adds to each of those the change from r²SCAN to HSE06 in the 128-site cell, where both relaxed the forms and the bands. HSE06 had no search of its own. The number of unpaired electrons was held, and a path on which it changes could be lower. There is no zero-point, thermal, spin–orbit or added dispersion term.", "known_errors": "Against measured barriers of interstitials, r²SCAN missed 13 in covalent semiconductors, mostly silicon, by 0.11 eV on average (at worst 0.75 too low); 5 of H, Li and He in TiO₂, SnO₂ and In₂O₃ by 0.42 eV on average (at worst 1.15 too low); and 10 loosely measured ones, most in nitrides, by 0.43 eV on average (at worst 1.15 too low). HSE06 did about as well. None was of a halogen or in HfO₂, ZrO₂ or Al₂O₃, and a measured barrier can include trapping or be along a harder direction. The search can miss a lower form or path. A second one, with other random starts and twice the effort, moved 3 of 97 barriers by over 0.1 eV. VASP, on the same structures, came within 0.02 eV of 18 r²SCAN barriers of closed-shell defects in hosts with a gap, on average, and 0.11 at worst.", "doubts": ["Some of these results are doubtful; see the notes after them."], "migration_barrier_eV": {"r2SCAN": 4.2, "HSE06": 4.27}, "r2SCAN_barrier_is_for_travel": "in all three dimensions", "directions": {"about": "These are r²SCAN's as relaxed, and those by extent count from form A. Directions and planes are in the conventional cell, and stand for their equivalents, which together may span more dimensions than one path does. All but the lowest had a lighter search, and so are upper bounds.", "r2SCAN_barriers_by_extent_of_travel_eV": {"in all three dimensions": 4.18}, "if_it_never_rests_on_a_host_site": {"r2SCAN_barrier_eV": 4.3, "from_a_form_whose_r2SCAN_energy_is_eV": 1.03, "which_is": "Ru 0.7 Å from a site of C, with a displaced C atom 2.2 Å from it. Nearest to the guest are 8 C at 1.96 to 2.17 Å."}}, "path": {"about": "Structures and energies here are r²SCAN's as relaxed, before the final single points, and energies count from form A. A letter stands for all of a form's copies by symmetry, and a hop may be taken either way. Up to five of the lowest forms are listed, with those on the path. Other atoms than those named may lie well off their sites.", "forms": {"A": {"r2SCAN_energy_eV": 0.0, "is": "Ru on a site of C, with a displaced C atom 2.6 Å from it. Nearest to the guest are 4 C at 1.82 to 1.89 Å and 1 C at 2.18 Å."}, "B": {"r2SCAN_energy_eV": 1.03, "is": "Ru 0.7 Å from a site of C, with a displaced C atom 2.2 Å from it. Nearest to the guest are 8 C at 1.96 to 2.17 Å."}, "C": {"r2SCAN_energy_eV": 1.2, "is": "Ru on a site of C, with a displaced C atom 2.0 Å from it. Nearest to the guest are 5 C at 1.81 to 1.98 Å."}, "D": {"r2SCAN_energy_eV": 1.21, "is": "Ru on a site of C, with a displaced C atom 2.7 Å from it. Nearest to the guest are 4 C at 1.82 to 1.84 Å."}, "E": {"r2SCAN_energy_eV": 1.28, "is": "Ru on a site of C, with a displaced C atom 1.8 Å from it. Nearest to the guest are 5 C at 1.79 to 1.95 Å."}, "F": {"r2SCAN_energy_eV": 1.49, "is": "Ru on a site of C, with a displaced C atom 2.0 Å from it. Nearest to the guest are 5 C at 1.82 to 1.99 Å."}, "G": {"r2SCAN_energy_eV": 1.82, "is": "Ru on a site of C, with a displaced C atom 3.6 Å from it. Nearest to the guest are 4 C at 1.81 Å."}, "H": {"r2SCAN_energy_eV": 2.92, "is": "Ru between the sites. Nearest to the guest are 10 C at 1.80 to 2.14 Å."}, "I": {"r2SCAN_energy_eV": 3.13, "is": "Ru 0.8 Å from a site of C, with a displaced C atom 1.9 Å from it. Nearest to the guest are 5 C at 1.79 to 1.94 Å and 2 C at 2.14 to 2.15 Å."}, "J": {"r2SCAN_energy_eV": 3.25, "is": "Ru between the sites. Nearest to the guest are 9 C at 1.75 to 2.14 Å."}}, "hops": [{"hop": 1, "between": ["F", "A"], "largest_moves": "C by 0.7 Å", "r2SCAN_energies_along_it_eV": [1.49, 2.09, 1.1, 0.22, 0.0]}, {"hop": 2, "between": ["F", "C"], "largest_moves": "C by 0.5 Å, C by 0.4 Å and C by 0.4 Å", "r2SCAN_energies_along_it_eV": [1.49, 1.7, 2.13, 1.47, 1.2]}, {"hop": 3, "between": ["D", "C"], "largest_moves": "C by 1.4 Å", "r2SCAN_energies_along_it_eV": [1.21, 3.3, 2.03, 1.84, 1.2]}, {"hop": 4, "between": ["G", "D"], "largest_moves": "C by 1.0 Å", "r2SCAN_energies_along_it_eV": [1.82, 2.72, 4.13, 3.39, 1.21], "is_the_highest": true, "its_moments_or_occupations_change_on_the_way": true}, {"hop": 5, "between": ["C", "E"], "largest_moves": "C by 0.6 Å and C by 0.5 Å", "r2SCAN_energies_along_it_eV": [1.2, 1.51, 2.23, 1.51, 1.28]}, {"hop": 6, "between": ["I", "E"], "largest_moves": "C by 0.8 Å and Ru by 0.6 Å", "r2SCAN_energies_along_it_eV": [3.13, 3.02, 3.82, 2.14, 1.28]}, {"hop": 7, "between": ["I", "J"], "largest_moves": "C by 0.7 Å", "r2SCAN_energies_along_it_eV": [3.13, 3.36, 4.18, 3.51, 3.25]}, {"hop": 8, "between": ["H", "J"], "largest_moves": "Ru by 0.6 Å, C by 0.5 Å and C by 0.5 Å", "r2SCAN_energies_along_it_eV": [2.92, 3.11, 3.48, 3.49, 3.25]}], "a_sequence_of_hops_that_repeats": [1, 2, 3, 4, 4, 3, 5, 6, 7, 8, 8, 7, 6, 5, 2, 1], "at_the_highest_saddle": "Nearest to the guest are 4 C at 1.81 to 1.83 Å."}, "other_spins_with_energies_over_this_lowest_form": [{"unpaired_electrons": 0, "is_a_closed_shell": true, "lowest_form_eV": {"r2SCAN": 0.32, "HSE06": 0.16}, "top_of_its_path_eV": {"r2SCAN": 4.01, "HSE06": 3.85}}], "r2SCAN_as_relaxed_by_sites_in_the_supercell_eV": {"128": 3.9, "432": 4.18, "128, for the larger cell's form and saddle": 4.02}, "structures": {"about": "The cells are the host's r²SCAN ones. The atoms are those within 4.5 Å of the guest, in Å from it, as r²SCAN relaxed them. The saddle needn't lie beside the lowest form.", "space_group": "Fd-3m (227)", "conventional_cell_ang": [[3.56, 0.0, 0.0], [0.0, 3.56, 0.0], [0.0, 0.0, 3.56]], "supercell_ang": [[0.0, 10.68, 10.68], [10.68, 0.0, 10.68], [10.68, 10.68, 0.0]], "lowest_form": ["Ru 0.00 0.00 0.00", "C -1.06 1.14 0.95", "C -1.06 -0.95 -1.14", "C 1.34 -0.91 0.91", "C 1.06 1.11 -1.11", "C -0.56 -1.49 1.49", "C -0.01 1.92 1.71", "C -0.01 -1.71 -1.92", "C 0.70 -1.77 1.76", "C 1.95 0.15 1.71", "C 1.95 -1.71 -0.15", "C -1.94 0.20 1.73", "C -1.94 -1.74 -0.20", "C -1.81 1.92 -0.09", "C -1.81 0.09 -1.92", "C 1.85 1.92 -0.12", "C 1.85 0.12 -1.92", "C 0.03 1.90 -1.90", "C 0.91 0.98 2.55", "C 0.91 -2.55 -0.98", "C -1.09 -0.71 2.58", "C -1.09 -2.58 0.70", "C -2.76 -0.77 0.76", "C 0.90 2.78 0.78", "C -2.68 0.99 -1.00", "C 0.90 -0.78 -2.78", "C 2.76 1.03 0.78", "C 2.76 -0.78 -1.03", "C -0.87 2.78 -0.99", "C -0.87 0.99 -2.78", "C -0.01 0.09 3.42", "C -0.01 -3.42 -0.09", "C -3.60 0.12 -0.12", "C 3.62 0.12 -0.12", "C 0.01 3.67 -0.11", "C 0.01 0.11 -3.67", "C 2.79 -0.78 2.62", "C 2.79 -2.62 0.78", "C -0.88 2.81 2.59", "C -0.88 -2.60 -2.81", "C -2.77 1.05 2.60", "C -2.77 -2.60 -1.05", "C 1.12 -2.68 2.68", "C -2.70 2.81 0.79", "C -2.70 -0.79 -2.81", "C 2.72 2.81 -1.00", "C 2.72 1.00 -2.81", "C 0.91 2.80 -2.80", "C -1.84 -1.66 3.47", "C -1.84 -3.47 1.66", "C -3.60 -1.67 1.67", "C 1.80 1.88 3.45", "C 1.80 -3.45 -1.88", "C -1.79 1.90 3.47", "C -1.79 -3.47 -1.90", "C 3.64 -1.68 1.68", "C 1.90 -1.70 3.53", "C 1.90 -3.53 1.70", "C 1.79 3.67 1.67", "C -3.60 1.92 1.68", "C 1.79 -1.67 -3.67", "C 3.61 1.91 1.67", "C -3.60 -1.68 -1.92", "C 3.61 -1.67 -1.91", "C -1.77 3.68 1.68", "C -1.77 -1.68 -3.68", "C -3.56 1.89 -1.89", "C 3.59 1.89 -1.89", "C -1.76 3.67 -1.89", "C -1.76 1.89 -3.67", "C 0.91 -0.80 4.33", "C 0.91 -4.33 0.80"], "highest_saddle": ["Ru 0.00 0.00 0.00", "C -1.06 -1.03 1.04", "C 1.00 1.12 1.02", "C 1.02 -1.05 -1.07", "C -1.06 1.04 -1.06", "C 1.79 -1.82 -0.03", "C 1.79 1.85 -0.02", "C 1.80 -0.02 -1.85", "C -0.07 1.87 1.78", "C -1.84 -1.82 0.00", "C 1.75 0.23 1.90", "C -0.01 -1.82 -1.85", "C -0.04 1.82 -1.85", "C -1.94 0.01 1.73", "C -1.84 0.02 -1.85", "C -1.86 1.83 -0.06", "C -0.03 -1.89 1.82", "C 2.66 -0.89 0.87", "C 2.65 0.89 -0.91", "C 0.87 -2.71 0.86", "C -1.14 0.99 2.57", "C 0.86 2.70 -0.93", "C -0.91 -2.69 -0.92", "C 0.86 0.89 -2.71", "C -2.70 -0.89 -0.92", "C -0.91 -0.89 -2.71", "C -0.94 2.72 0.85", "C -2.76 0.90 0.81", "C 1.00 -1.25 2.70", "C 0.79 0.04 3.19", "C -0.54 0.06 3.41", "C 3.54 0.01 -0.02", "C -0.02 -3.58 -0.04", "C -0.03 3.58 -0.04", "C -0.02 0.00 -3.60", "C -3.62 0.00 -0.06", "C 2.68 -2.70 -0.92", "C 0.87 2.72 2.68", "C 2.69 2.72 0.85", "C 2.68 -0.89 -2.73", "C -2.73 -2.71 0.86", "C -2.78 -0.90 2.65", "C 0.87 -2.70 -2.73", "C -0.94 -2.74 2.68", "C -0.92 2.70 -2.74", "C -2.72 0.89 -2.74", "C -2.73 2.71 -0.94", "C 2.76 0.98 2.68", "C 3.55 -1.79 1.76", "C 3.54 1.78 -1.81", "C 1.77 3.59 1.75", "C 3.55 -1.79 -1.82", "C 1.76 3.57 -1.82", "C 1.77 -3.60 1.75", "C 1.76 1.78 -3.60", "C 1.76 -3.58 -1.82", "C -1.83 3.59 1.74", "C -1.80 -3.57 -1.81", "C -1.87 -1.82 3.53", "C 3.60 1.82 1.74", "C -1.82 -3.59 1.75", "C -3.58 -1.78 -1.81", "C 1.76 -1.79 -3.61", "C -1.91 1.85 3.50", "C -3.62 1.79 1.73", "C -1.80 -1.78 -3.60", "C -3.62 -1.79 1.74", "C -1.81 3.58 -1.83", "C -1.81 1.79 -3.61", "C -3.60 1.79 -1.83", "C 1.88 1.88 3.56", "C 1.87 -1.94 3.57"]}, "notes_on_the_results": {"doubts": ["If the spin changes on the way, to 0 unpaired electrons, the barrier in r²SCAN could be as low as 4.01 eV. The crossing between the spins wasn't calculated.", "If the spin changes on the way, to 0 unpaired electrons, the barrier in HSE06 could be as low as 3.85 eV. The crossing between the spins wasn't calculated."]}, "warnings_in_any_run_including_those_set_aside": {"cutoff_below_recommended": "The cutoff of 420 eV is below the recommended 500 eV.", "lost_moment": "An atom or the cell lost its initial magnetic moment.", "changed_spin": "The magnetic moment of an atom or the cell changed by 0.2 Bohr magnetons between two SCF runs.", "changed_orbitals": "An atom's p, d or f electrons moved to other orbitals or atoms between two SCF runs.", "neb_electronic_states": "The barrier may be based on energies from two different electronic states.", "neb_end_point": "The last end point is at least 0.197 eV higher than another geometry on the same side of the energy maximum, so the barrier from this end point is underestimated.", "saddle_point": "At the last end point: The electronic state is probably a saddle point of the energy.", "changed_order": "The magnetic order differs from the initial order or from that of an earlier SCF run."}, "run_times": ["a first look at one charge, with several r²SCAN relaxations side by side, in our DFT code (129 atoms): 201 s on 16 vCPUs (AMD EPYC).", "a stretch of the search, which is many r²SCAN relaxations and elastic bands, in our DFT code, 15 runs (129 to 433 atoms): 782 to 8,601 s each on 16 vCPUs (AMD EPYC).", "r²SCAN single point, in our DFT code, 6 runs (129 atoms): 10 to 19 s each on 16 vCPUs (AMD EPYC).", "r²SCAN single point, at the higher cutoff and on the finer mesh, in our DFT code, 7 runs (433 atoms): 55 to 130 s each on 16 vCPUs (AMD EPYC).", "relaxations in r²SCAN and then in HSE06, in our DFT code, 2 runs (129 atoms): 85 to 131 s each on 16 vCPUs (AMD EPYC).", "elastic bands in r²SCAN and then in HSE06, with their ends' relaxations, in our DFT code, 5 runs (129 atoms): 336 to 622 s each on 16 vCPUs (AMD EPYC).", "HSE06 single point, in our DFT code, 2 runs (129 atoms): 34 to 74 s each on 16 vCPUs (AMD EPYC).", "r²SCAN single points that test a closed shell against spin-polarised states, in our DFT code (433 atoms): 252 s on 16 vCPUs (AMD EPYC).", "r²SCAN and HSE06 single points that test a closed shell against spin-polarised states, in our DFT code, 2 runs (129 atoms): 212 to 252 s each on 16 vCPUs (AMD EPYC)."]}